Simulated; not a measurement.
{"formula": "SnS2", "space_group": "P-3m1", "property": "large polarons", "method": {"name": "r²SCAN+rVV10, by Fröhlich's model and Feynman's solution of it, from the band masses, the Born charges and the vibrations at Γ, with the response to a field in r²SCAN", "program": "dft", "known_error": "In our tests on six simple semiconductors and halides, the electrons' coupling lay within 20% of the value that follows from measurements in five (listed by Devreese, arXiv:cond-mat/0004497) and was half of it in CuCl (whose measured phonon we took from memory), and holes, edges of d or f bands and compounds of Pb, Bi or Po weren't tested."}, "notes": ["Spin–orbit coupling is left out. Where an edge is made of the levels of Sn, other than s levels, it can change that carrier's mass severalfold, and the other values change with the mass.", "Masses are in electron masses, at the polar phonons' energy from each band edge, and α is the Fröhlich coupling. The model leaves out short-range forces, which can trap a carrier whatever its α.", "Here k is in the reciprocal vectors of the cell that is given.", "The remaining notes are on the crystal's structure and ground state.", "The gap in r²SCAN+rVV10 is typically 20 to 30% too narrow, by our tests."], "values": {"electron_frohlich_coupling": 0.886, "electron_polaron_binding_meV": 33, "electron_polaron_mass_m_e": 0.54, "hole_frohlich_coupling": 1.72, "hole_polaron_binding_meV": 66, "hole_polaron_mass_m_e": 1.6, "mean_longitudinal_polar_phonon_meV": 37}, "structure": {"cell": {"a": 3.661, "c": 5.965}, "sites": [["Sn", "1a", 0, 0, 0], ["S", "2d", "1/3", "2/3", 0.2455]], "relaxed_in": "r²SCAN+rVV10", "starting_structure": "a measured one from the Crystallography Open Database"}, "ground_state": {"method": "r²SCAN+rVV10", "program": "dft", "energy_above_hull_meV_per_atom": 0, "magnetic_order": "none"}, "notes_on_the_results": {"notes": ["ε∞ is 6.72 and ε₀ is 13.1, and 1/ε∞ − 1/ε₀, as a mean over directions, is 0.0675. The longitudinal polar modes that screen most lie between 32 and 44 meV.", "Electrons, at a point near k = (0, 0.47, 0.31): the conductivity mass is 0.45, and α uses ⟨√m⟩² = 0.48. Summed over the polar modes, α is 0.89, and with a mean phonon of 37 meV the length √(ħ/2mω) is 14.7 Å. The polaron is bound by 33.0 meV, and its mass is 0.54. With the band's anisotropy, the coupling adds to the polaron's mass, to first order, as α = 1.03 would in a round band. By direction and band, the masses run from about 0.24 to 0.78 or more, so one mass stands for them only roughly.", "Holes, at a point near k = (0.09, 0.09, 0): the conductivity mass is 1.1, and α uses ⟨√m⟩² = 1.7. Summed over the polar modes, α is 1.72, and with a mean phonon of 37 meV the length √(ħ/2mω) is 7.9 Å. The polaron is bound by 65.5 meV, and its mass is 1.6. With the band's anisotropy, the coupling adds to the polaron's mass, to first order, as α = 2.25 would in a round band. By direction and band, the masses run from about 0.56 to 4.5 or more, so one mass stands for them only roughly. At 0.31 Å⁻¹ from this edge the band is still within 0.01 eV of it, where even the heaviest fitted mass would put it 0.08 eV away. So the band is flatter along that way than the model takes it to be, or has another valley there, and these carriers' values are rough.", "Each band within 0.12 eV of an edge is calculated out to 0.4 Å⁻¹ from it, and interpolated smoothly between the calculated directions. The conductivity mass is from the carriers' mean squared speed in those bands, by Boltzmann's weights. Their kT is set to two fifths of the phonons' energy, so that a parabolic band's current would be carried at that energy.", "For the coupling and the range of masses, a band is taken as a parabola in each direction, which understates α and the polaron's mass where it flattens further out. Where it doesn't reach the phonons' energy, the parabola is fitted where it comes nearest to that, and is rough. In the coupling, a split-off band counts by its Boltzmann factor at 300 K, or is left out if it's over 0.04 eV away and flat in some direction. A polaron's mass is the conductivity mass times the factor that Feynman's whole solution gives for the ellipsoid that best fits its band."]}, "run_times": {"this_property": ["r²SCAN+rVV10 finite-difference Γ-point phonons with their ground state (3 atoms, 243 k-points): 26 s on 4 vCPUs (Intel Xeon).", "r²SCAN DFPT permittivity and Born charges with their ground state (3 atoms, 243 k-points, 400-point k-mesh for the field's response in a reduced basis): 28 s on 4 vCPUs (AMD EPYC 9R45).", "r²SCAN+rVV10 single point with band energies, 6 runs (3 atoms, 196 k-points): from 3 s (bands at 197 k-points) to 7 s (bands at 21 k-points) on 4 vCPUs, summing to 25 s.", "Together these used 5.3 vCPU-minutes."]}}